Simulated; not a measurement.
{"film": "amorphous In–Ga–Zn oxide (In:Ga:Zn = 1:3:2)", "defect": "one added H", "method": "Plane-wave PAW DFT in VASP 6.6.1, with the potentials In_d, Ga_d_GW, Zn, O and H, at 450 eV, in a periodic amorphous cell of about 72 metal atoms, made self-consistent at the one k-point (¼, ¼, ¼). Each run begins with a rough one in PBEsol, which in a charged cell gives a BRMIX warning, as it starts from neutral atoms. Every run is a single point at a structure that r²SCAN relaxed in our DFT code, in a cell that a learned potential had quenched. A defect's structure is a minimum from a search about one site. It needn't be the lowest there, nor its charge the stable one. The cell has one defect for about 100 O, and a uniform background cancels any charge. Its O are matched to the perfect film's by the least movement, which also names any vacant site, and a distance from the defect is from the nearest of that site and its H. r²SCAN and LAK are meta-GGAs, and HSE06 is a screened hybrid. A shift is a core electron's binding energy, as XPS sees it, less its element's mean in the perfect cell. An initial-state shift has no hole, and is that of the depth of r²SCAN's 1s level, for the metals too. A shift with the hole comes from the cost in total energy of taking an electron from one atom's O 1s, In 3d, Ga 2p or Zn 2p shell and out of the cell, while the valence electrons relax, without spin, and the atoms and the other core electrons are held. That cost less the 1s level's depth is set against its mean over eight O, or two atoms of that metal, drawn at random from the perfect cell, and the difference is added to the initial-state shift. A defect's cell is aligned with the perfect one on the levels of the half of the atoms that lie furthest from the defect. The atoms described are any hydroxyl's O, the nearest metal to any H on metal and, where electrons are trapped, the nearby metal or pair of metals whose spheres gain most s electrons in r²SCAN. Beside an H, those must also match the metals that hold the electrons in our DFT code. If that leaves no O or no metal, the most changed one is added, which is that within 4 Å whose 1s level the defect moves most, up or down. In, Ga and Zn count as bonded to O within 2.65, 2.35 and 2.5 Å, and to H within 2.45, 2.2 and 2.25, and H to O within 1.3.", "film's_making": "The film is modelled by 8 cubic, periodic and stoichiometric cells of 168 atoms, with no surface and no hydrogen of their own. A learned potential cooled each from a melt, at 10 K/ps from 1,900 to 700 K, at no pressure. r²SCAN relaxed the cells to zero pressure, though a cube keeps a shear stress of about 1 GPa, and aged them: it put a vacancy (neutral, and +2) or a proton at each O, or a hydride beside each metal atom, relaxed, undid that and relaxed again, and kept any form that was over 0.04 eV lower with no O–O or metal–metal bond. A wider search can still find lower ones. A sputtered or ALD film isn't made so, and its structure may differ.", "known_errors": "An initial-state shift can have the wrong sign beside a defect: in our first 450 or so defects, r²SCAN's hole added 0.4 to 1.0 eV at a hydroxyl, and took 0.3 to 1.0 eV from a metal with trapped electrons, 0.2 ± 0.1 from a hydride's metal and 0.1 ± 0.2 from an O beside a vacancy. Beside a charged defect that was alone, with no free carriers, the shifts would be roughly 0.2 eV higher for each positive charge and lower for each negative one, which can be 100% of them, and that isn't added. The few drawn atoms leave the zero of the shifts with a hole unsure by about 0.04 eV, or 8% of a shift of 0.5 eV. In five defects' cells, a cutoff of 600 eV or four k-points moved r²SCAN's shifts by at most 0.01 eV, or 2% of their mean size. Between gases, such shifts were within about 5% of those of PySCF with all electrons, though each metal had only two or three gases. No larger cell was tried, and no second code has repeated a film.", "lab_check": "Against hydroxyls' measured O 1s shifts in eight crystalline hydroxides and oxyhydroxides, r²SCAN's were 14% (0.16 eV) off on average, mostly too small, which passes our bar of 25%. LAK's and HSE06's were 12% off. In amorphous InGaZnO₄, ZnGa₂O₄ and ZnAl₂O₄, seven separations of O 1s from a metal's line, less the same in that metal's own oxide, were 92% (0.23 eV) off in r²SCAN, which misses that bar, though the sources themselves scatter by 0.1 to 0.3 eV. The shifts of metal–metal bonds in GaSe and InSe had the right sign and were 33% too small, but are too few for a test. No shift at a vacancy or a hydride was checked.", "series": "XPS shifts: added H atoms in amorphous In–Ga–Zn oxide (In:Ga:Zn = 1:3:2)", "cell": {"name": "cell 4, site 126", "atoms_with_no_defect": "In12 Ga36 Zn24 O96", "side_Å": 12.92, "film's_density_g/cm³": 5.48}, "charge": "−1", "hydrogen_is": "H on metal", "atoms_within_4_Å_of_the_defect_or_described_below,_by_their_numbers_in_this_cell,_xyz_in_Å": "H 168: 0.00 0.00 0.00; Zn 67: 0.77 -0.78 1.18; In 10: -0.48 1.98 0.26; O 126: -2.31 -0.37 0.28; Ga 37: -1.76 -0.96 -1.36; O 90: 1.26 1.91 -0.88; O 140: 1.91 -2.01 0.18; O 164: 1.96 0.80 1.85; O 134: -0.86 1.52 2.27; O 98: -0.51 -2.24 -1.74; O 128: -1.81 0.58 -2.37; Ga 12: 1.30 -2.33 -1.55; Ga 43: 2.61 1.87 0.37; O 139: 0.29 -1.93 2.63; O 93: -2.43 2.29 -0.29; O 159: 2.20 -0.96 -2.40; Ga 39: 0.75 1.49 3.12; Zn 64: -2.86 -1.29 1.90; Ga 23: -3.52 1.01 0.49; Zn 69: 3.73 -0.74 -1.19", "about_this_form": ["This form came from a search for H on metal, which usually isn't the lowest at this charge: in r²SCAN a hydroxyl beside a metal–metal bond is often lower.", "The film doesn't go back once this defect is undone, so its changes include a lasting rearrangement."], "atoms": [{"line": "O 1s of atom 126", "is": "the most changed O within 4 Å", "neighbours_(and_how_many_O_each_metal_has)": "Ga at 1.83 Å (4 O), Ga at 1.85 Å (4 O), Zn at 1.94 Å (5 O)", "from_the_defect_Å": 2.35, "in_the_perfect_film": "Ga at 1.86 Å (4 O), Zn at 2.00 Å (4 O), Zn at 2.13 Å (4 O), In at 2.27 Å (5 O)", "moved_from_there_Å": 1.28, "initial-state_shift_in_r²SCAN_eV": -0.33, "of_which_the_change_from_the_perfect_film_eV": -0.76, "shift_with_the_hole_eV": {"r²SCAN": -0.26, "LAK": -0.29, "HSE06": -0.29}}, {"line": "Zn 2p of atom 67", "is": "the nearest metal to an H on metal", "neighbours": "O at 1.91, 1.95 and 2.10 Å; H at 1.61 Å; nearest metal Ga at 2.99 Å", "from_the_defect_Å": 1.61, "in_the_perfect_film": "O at 1.92, 1.93, 2.00 and 2.06 Å; nearest metal Ga at 3.06 Å", "moved_from_there_Å": 0.15, "initial-state_shift_in_r²SCAN_eV": 0.62, "of_which_the_change_from_the_perfect_film_eV": 0.33, "shift_with_the_hole_eV": {"r²SCAN": 0.13, "LAK": 0.09, "HSE06": 0.13}}], "other_atoms_within_4_Å": {"columns": "the atom (and its neighbours), its distance from the defect in Å, its initial-state shift in r²SCAN, and the change in that from the perfect film, in eV", "rows": ["In 10 (4 O and 1 H, was 5 O) 2.06 0.38 0.20", "Ga 37 (4 O) 2.43 -0.11 -0.14", "O 90 (InGaZn) 2.45 -0.13 -0.22", "O 140 (Ga2Zn) 2.78 0.29 -0.13", "O 164 (Ga2Zn2) 2.81 0.67 -0.09", "O 134 (InGaZn) 2.87 -0.04 0.14", "O 98 (Ga2Zn) 2.88 0.31 -0.04", "O 128 (InGa2) 3.04 0.17 0.16", "Ga 12 (4 O) 3.09 0.09 0.00", "Ga 43 (4 O) 3.23 0.16 -0.05", "O 139 (GaZn2) 3.27 -0.05 0.09", "O 93 (In2GaZn) 3.35 0.35 -0.03", "O 159 (Ga2Zn) 3.39 0.33 -0.02", "Ga 39 (4 O) 3.54 0.05 0.11", "Zn 64 (5 O, was 4 O) 3.66 -0.14 -0.57", "Ga 23 (4 O) 3.69 0.10 -0.60", "Zn 69 (4 O) 3.99 0.18 0.00"]}, "initial-state_shifts_in_r²SCAN_of_the_cell's_96_O": {"mean_change_from_the_perfect_film_of_the_10_within_4_Å_eV": -0.09, "greatest_eV": {"here": 1.06, "at_the_same_sites_in_the_perfect_film": 0.98}, "number_over_+0.8_eV": {"here": 1, "at_the_same_sites_in_the_perfect_film": 1}}, "rough_addition_to_the_shifts_beside_the_defect_if_it_were_alone,_with_no_background_or_free_carriers,_as_a_point_charge_in_the_film's_calculated_static_permittivity_eV": -0.23, "mean_seconds_for_one_hole_on_16_vCPUs,_with_the_last_two_starting_from_r²SCAN's_orbitals": {"the start in PBEsol": 308, "r²SCAN": 459, "LAK": 440, "HSE06": 2923}, "run_times": ["r²SCAN ground state, with core levels and field gradients, in VASP, 2 runs (168 to 169 atoms): 820 to 1,161 s each on 16 vCPUs (AMD EPYC, Intel Xeon).", "single points with a core hole in r²SCAN, then LAK, then HSE06, in VASP, 2 runs (169 atoms): 3,654 to 4,609 s each on 16 vCPUs (AMD EPYC, Intel Xeon).", "LAK ground state, with core levels and field gradients, in VASP (169 atoms): 1,123 s on 16 vCPUs (AMD EPYC).", "HSE06 ground state, with core levels and field gradients, in VASP (169 atoms): 4,408 s on 16 vCPUs (AMD EPYC)."]}